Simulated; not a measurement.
{"formula": "ScMg2Ag", "space_group": "I4/mmm", "property": "plasma frequency and Fermi velocity", "method": {"name": "r²SCAN", "program": "The DFT code and BoltzTraP2 26.3.1", "known_error": "In our tests on 28 metals, its plasma frequencies missed the measured ones by 13% in the median and were mostly too high, most of all in the magnets Fe and FeSn, at 1.7 and 2.6 times the measured."}, "notes": ["BoltzTraP2 interpolated the bands from 1939 irreducible k-points. The sums over the Fermi surface are at 300 K, without spin–orbit coupling. The plasma frequency is Drude's, unscreened. All electrons are taken to have one mean free path λ, which isn't calculated. Correlations that make electrons heavier are left out."], "caution": "The crystal's structure or ground state is in some doubt; see the notes after the results.", "values": {"plasma_frequency_eV": 4.04, "rms_fermi_velocity_1e5_m_per_s": 4.89, "resistivity_times_mean_free_path_1e-16_ohm_m2": 16.0, "lowest_plasma_frequency_eV": 3.41, "highest_plasma_frequency_eV": 4.32, "resistivity_times_mean_free_path_along_best_axis_1e-16_ohm_m2": 13.7, "resistivity_times_mean_free_path_along_worst_axis_1e-16_ohm_m2": 24.7}, "structure": {"cell": {"a": 4.92, "c": 13.65}, "sites": [["Sc", "4e", 0, 0, 0.1386], ["Mg", "4c", 0, 0.5, 0], ["Mg", "4e", 0, 0, 0.3667], ["Ag", "4d", 0, 0.5, 0.25]], "relaxed_in": "r²SCAN", "starting_structure": "a calculated one from the Alexandria database"}, "ground_state": {"method": "r²SCAN", "program": "dft", "energy_above_hull_meV_per_atom": 0, "magnetic_order": "none"}, "notes_on_the_results": {"notes": ["The plasma frequency is 4.32 eV in the ab plane and 3.41 along c, with a root mean square of 4.04. On their own k-mesh, these sums have 0.54 states per eV and atom at the Fermi level.", "The resistivity times λ is 13.7 × 10⁻¹⁶ Ω m² in the ab plane and 24.7 along c, with a harmonic mean of 16.0.", "The remaining notes are on the crystal's structure and ground state.", "The crystal's relaxation moved far from the starting structure."]}, "run_times": {"this_property": ["r²SCAN single point with band energies, 2 runs (8 atoms, 256 k-points): 20 s (bands at 60 k-points) and 25 s (bands at 117 k-points) on 4 vCPUs (AMD EPYC).", "r²SCAN single point with band energies, 8 runs (8 atoms, 256 k-points): from 9 s (bands at 338 k-points) to 19 s (bands at 759 k-points) on 16 vCPUs (AMD EPYC), summing to 1.7 min.", "BoltzTraP2, band interpolation and Boltzmann transport, 5 runs (8 atoms, 5 bands): from 4 s (117 irreducible k-points) to 32 s (1,939 irreducible k-points) on 4 vCPUs (AMD EPYC), summing to 59 s.", "Together these used 34 vCPU-minutes."]}}